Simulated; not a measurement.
{"formula": "CaMgNp2O8", "space_group": "Cmmm", "property": "magnetic ground state among collinear orders", "method": {"name": "r²SCAN", "program": "dft", "known_error": "On compounds of Ce, Yb and the actinides in our tests, it told rightly whether a magnet has a net moment or is an antiferromagnet in 29 of 41, and gave moments to 30 of 43 that have no magnetic order."}, "notes": ["The moments are spins alone, and a site's is that within a sphere whose radius is about 0.4 of its atom's shortest bond.", "A label such as O3 counts that element's sites, in the structure's order.", "The values with spin–orbit coupling rest on a further run, with no atom moved and the spins started along c. All the others leave it out. A small change in an actinide's spin doesn't show that the coupling matters little.", "A partly filled 5f shell has several states in r²SCAN, and a calculation can end in one that is up to 0.1 eV per atom above the lowest, with another gap and another ranking of the magnetic orders.", "The moments on neptunium are the spins alone, without the orbital moment, which opposes the spin and is usually as large or larger. The real moments on neptunium, and their order, may be quite different, or they may vanish.", "r²SCAN puts the filled 5f levels of neptunium too high and the empty ones too low, so the real gap may be much wider than r²SCAN's, as it was by 1.5 to 2 eV in our tests of three dioxides.", "With spin–orbit coupling a gap in r²SCAN is usually too narrow, so it needn't be nearer the real one than the gap without."], "caution": "Some of these results are doubtful; see the notes after them.", "structure": {"cell": {"a": 6.636, "b": 6.988, "c": 6.944}, "sites": [["Ca", "2a", 0, 0, 0], ["Mg", "2d", 0, 0, 0.5], ["Np", "4l", 0, 0.5, 0.255], ["O", "4i", 0, 0.3224, 0], ["O", "4j", 0, 0.311, 0.5], ["O", "8o", 0.2108, 0, 0.2675]], "relaxed_in": "r²SCAN", "starting_structure": "a calculated one from the Alexandria database"}, "values": {"magnetic_order": "antiferromagnetic", "kind_of_order_is_decided_in_this_method": true, "net_moment_μB_per_formula_unit": 0.0, "site_moments_μB": {"Np": [0.93, -0.93], "O3": [0.04, -0.04]}, "with_spin_orbit": {"sizes_of_spin_moments_μB": {"Np": 0.86}}, "without_it_on_the_same_k_points": {"sizes_of_spin_moments_μB": {"Np": 0.93}}, "list_of_orders": [{"order": "the ground state's order (spins opposed in all of the Np–Np pairs at 3.40 Å, all at 3.54 Å and half at 4.82 Å)", "energy_meV_per_magnetic_atom": -6.8}, {"order": "spins opposed in all of the Np–Np pairs at 3.40 Å, all at 3.54 Å and none at 4.82 Å", "energy_meV_per_magnetic_atom": -6.2}, {"order": "spins opposed in all of the Np–Np pairs at 3.40 Å, all at 3.54 Å and all at 4.82 Å", "energy_meV_per_magnetic_atom": -6.1}, {"order": "spins opposed in none of the Np–Np pairs at 3.40 Å, all at 3.54 Å and half at 4.82 Å", "energy_meV_per_magnetic_atom": -3.6}, {"order": "parallel spins", "energy_meV_per_magnetic_atom": 0}]}, "ground_state": {"method": "r²SCAN", "program": "dft", "energy_above_hull_meV_per_atom": 26}, "notes_on_the_results": {"notes": ["By their coarse meshes of k-points, the list's energies can be several meV off.", "Spins are opposed in all of the Np–Np pairs at 3.40 Å and in all at 3.54 Å. The spins form alternating (112) layers, 2.8 Å apart.", "This is the lowest state found from 13 collinear starts. The list's distances and energies, per Np, are from rougher runs with fewer k-points, on the structure relaxed from parallel spins. With the full k-points, and relaxed only where that promised a gain, this state lies 6.8 meV per Np below parallel spins. Relaxing this order promised next to no gain, so its structure is the one to which the parallel start relaxed. The list leaves out further states, from −3.6 up."]}}